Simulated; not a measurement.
{"material": "amorphous Zn₄₆In₂₆Si₁₅Ga₁₃ oxide", "nominal_atomic_percent": {"Ga": 5.54, "In": 11.09, "O": 57.36, "Si": 6.4, "Zn": 19.62}, "how_its_cells_were_made": "The learned potential PET-MAD-S 1.6 cooled 6 melts of about 100 atoms (starting temperature 2800 to 3300 K) at 61 to 72 K/ps, with its pressure corrected to DFT's, to 45% of their starting temperature, and then to 300 K in a few ps. VASP, in r²SCAN+rVV10 without spin, then relaxed each glass's atoms and volume at 0 K. Springs kept the hot anions from pairing. So fast a quench leaves more disorder than a real glass has, and the composition may really crystallise or unmix.", "cell": "Number 4 of 6. One cell's values scatter about the glass's.", "atoms_in_the_cell": {"Ga": 5, "In": 11, "O": 57, "Si": 7, "Zn": 19}, "structure": {"method": "A learned potential's quench, last relaxed in r²SCAN+rVV10 by our DFT code.", "cubic_cell_side_angstrom": 10.707, "positions_angstrom": {"Ga": [[5.96, 9.58, 5.58], [5.25, 4.09, 3.39], [7.54, 5.11, 4.99], [8.54, 6.92, 2.8], [10.17, 8.27, 8.31]], "In": [[4.91, 1.39, 7.87], [3.46, 8.81, 7.67], [4.71, 9.35, 0.01], [9.55, 3.65, 7.01], [0.26, 0.88, 1.59], [2.99, 6.08, 1.71], [6.88, 1.94, 4.84], [8.43, 9.18, 0.24], [8.79, 5.69, 10.34], [5.77, 7.99, 2.81], [6.62, 4.32, 7.84]], "O": [[9.43, 0.69, 4.9], [0.11, 4.92, 10.34], [0.84, 1.63, 3.42], [3.31, 8.25, 9.58], [5.28, 5.01, 9.3], [0.36, 9.69, 9.1], [9.76, 2.76, 1.23], [3.39, 0.21, 7.09], [6.84, 2.34, 8.67], [6.5, 2.18, 0.59], [3.79, 2.47, 9.58], [3.2, 0.05, 10.21], [4.53, 4.6, 1.83], [2.6, 5.46, 10.3], [10.05, 7.64, 3.79], [2.68, 3.13, 4.99], [7.04, 5.31, 0.55], [9.16, 7.66, 9.75], [3.44, 7.02, 6.61], [1.99, 9.12, 6.03], [5.56, 8.74, 7.2], [1.6, 9.91, 1.6], [6.09, 0.6, 6.19], [9.32, 5.57, 5.32], [5.01, 2.29, 3.75], [7.7, 3.41, 6.08], [4.93, 3.15, 6.73], [1.6, 4.76, 2.62], [10.04, 7.96, 6.43], [10.2, 2.25, 8.37], [7.68, 8.38, 2.03], [9.69, 9.96, 1.78], [6.54, 8.42, 10.1], [1.38, 1.89, 0.08], [7.56, 9.3, 4.74], [2.48, 7.74, 3.03], [7.03, 6.47, 3.74], [3.09, 0.15, 4.34], [4.86, 8.38, 4.62], [8.72, 9.71, 7.83], [5.85, 0.19, 9.46], [9.46, 5.89, 1.69], [10.57, 3.14, 5.28], [1.11, 7.3, 0.57], [3.57, 1.73, 1.53], [7.14, 3.85, 3.54], [2.78, 4.43, 7.2], [6.69, 5.86, 6.46], [0.84, 6.8, 8.61], [4.65, 7.34, 1.17], [8.62, 4.8, 8.45], [1.07, 6.2, 5.34], [7.36, 1.1, 2.95], [4.47, 4.98, 4.89], [8.34, 0.52, 10.21], [1.08, 0.89, 5.98], [4.99, 9.93, 2.04]], "Si": [[6.95, 1.34, 9.94], [10.27, 6.87, 5.24], [1.17, 6.18, 10.11], [3.0, 1.57, 0.01], [0.1, 1.56, 4.87], [3.72, 3.92, 5.94], [2.39, 10.68, 5.79]], "Zn": [[9.03, 9.73, 5.92], [5.22, 6.84, 5.96], [10.69, 4.42, 1.78], [8.35, 10.16, 3.19], [6.94, 9.25, 8.39], [5.45, 1.13, 2.16], [10.64, 2.97, 10.05], [7.99, 2.73, 2.01], [3.49, 4.33, 9.02], [1.75, 9.29, 10.38], [2.69, 7.65, 4.89], [2.99, 1.96, 3.44], [1.23, 4.37, 4.45], [0.62, 8.29, 2.28], [9.85, 0.43, 8.65], [5.63, 3.98, 0.32], [1.86, 6.1, 7.17], [5.8, 6.58, 10.44], [3.14, 9.67, 2.77]]}}, "density": {"method": "The volume that VASP's r²SCAN+rVV10 gave after the learned potential's quench.", "known_error": "It was 4% from the measured density (root mean square) in 45 oxide glasses and dense films.", "g_per_cm3": 5.36}, "thermal_conductivity": {"method": "Calculated by the harmonic theory of Allen and Feldman, in r²SCAN+rVV10 without spin, by our plane-wave PAW DFT code. That relaxed the cell's atoms again at its volume, to 0.003 eV/Å, and found its force constants by perturbation theory, at 500 eV and Γ. They were interpolated to 4×4×4 wavevectors, with the long-ranged forces of the Born charges. A mode's diffusivity sums its couplings to the others by the heat flux, and we gave that sum's delta function a Gaussian's standard deviation of 1.1 meV, which is four spacings of the lower half of the modes. The modes have Bose–Einstein statistics, and the structure is frozen at every temperature. Anharmonicity, the long free paths of sound waves, any electrons' heat and a film's interfaces are left out.", "known_error": "It usually reads low, and it failed its check on films. For about 55 bulk oxide glasses at room temperature, it gave a median 0.8 of the measured value, and 0.65 to 1.1 for eight in ten. About a quarter of those were measured as diffusivities, which we multiplied by our own heat capacities. For 19 oxide and nitride films the median was 0.8 too, but that range was 0.5 to 1.6, and it predicted the changes between one laboratory's films no better than assuming none. In–Zn and In–Ga–Zn oxides read 0.45 to 0.75, and no oxide of Hf or Zr could be checked. Other temperatures are nearly unchecked, and the cold values can be much lower still, as Si₃N₄'s was at 100 K.", "cautions": ["Some of these results are doubtful; see the notes after them."], "at_300_k_w_per_m_k": 0.697, "along_x_y_and_z_at_300_k_w_per_m_k": [0.68, 0.683, 0.727], "by_temperature_w_per_m_k": {"100 K": 0.42, "150 K": 0.536, "200 K": 0.611, "250 K": 0.662, "300 K": 0.697, "400 K": 0.74, "500 K": 0.764, "600 K": 0.779}, "notes_on_the_results": {"cautions": ["In this cell, some interpolated modes away from Γ are imaginary, and are left out."]}}, "dielectric_response": {"method": "Perturbation theory in r²SCAN+rVV10 by our DFT code, on a shifted 2×2×2 mesh, with the ions' part from the harmonic modes at Γ. One soft mode can dominate that part in a cell.", "known_error": "These weren't themselves checked against measurements. In 356 oxide cells both constants were a median 2% above those of a method in VASP, whose static constant erred by about 25% against measured oxides. That one was 1.6 to 1.8 times too high for five of nine films with much La or Zr, and only 0.4 to 0.6 of the four highest measured constants, those of Nb₂O₅, SrTa₂O₆, LaLuO₃ and a bismuth borate.", "electronic_dielectric_constant": 3.72, "static_dielectric_constant": 13.0, "mean_born_charges_e": {"Ga": 2.81, "In": 3.17, "O": -1.97, "Si": 3.26, "Zn": 2.13}}, "run_times": ["r²SCAN+rVV10 relaxation, perturbation theory with a field and Allen–Feldman sums in our DFT code (99 atoms): 364 s on 16 vCPUs (AMD EPYC)."]}